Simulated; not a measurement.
{"material": "amorphous SiO₂/largely crystalline HfO₂ with an oxide layer of Po, at 3.6×10¹⁴ cations/cm²", "family": "thinner and thicker dipole layers between amorphous silica and largely crystalline hafnia", "design": {"dopant": "Po", "codopant": null, "share": 50, "cations": 4}, "added_cations_1e14_per_cm2": {"Po": 3.63}, "method": "Learned potentials made this structure. NEP89 quenched the two films, and PET-MAD relaxed them, and then, with every mass set to 25 u, melted the middle of the stack at 5000 K, held it at 3200 K for 4.5 ps, cooled it to 1400 K in 9 ps and then to 100 K, and relaxed it. r²SCAN at 500 eV (PAW, Γ point, dipole correction) then relaxed it for up to 12 steps, towards 0.12 eV/Å. Atoms tagged 0 stayed where the potentials put them, and those tagged 2 moved as one body. The undoped stacks' and crystalline oxides' values were calculated beforehand in the DFT code, with the same PAW files. A threshold shift is the vacuum step of a blank, which is the same stack with a layer of HfO₂, less this stack's. The blank's layer has as many cations as this one. What HSE06 adds to the blank is taken from a blank with eight. No cell was tested for whether bonds still join the silica to the hafnia.", "check_against_measurements": "At this dose the method failed its check. With La, Al and Y, mean shifts from the blank were 0.165 V off, where predicting no shift gives 0.166, though the three came out in the measured order. From the stack with no layer, which wasn't the check's zero, they were 0.05 V off. The measured values were interpolated or scaled from other doses, and the other elements and quantities are unchecked at this one. No measured shift was compared for Po.", "limits": "There is no silicon channel, gate metal or fixed charge, and the layer was put at the interface by hand. The potentials have no explicit long-range electrostatics. PET-MAD's energies favour large dipoles more than r²SCAN's do, so it probably exaggerates differences between layers. The slab's free faces can set its gap. The melt's height is fixed by an assumed volume for each oxide, which the added thickness mostly repeats.", "note": "This is one small glass. Its step scatters from glass to glass by 0.6 to 1.2 V, depending on the layer, so only the mean of many is a prediction. A state's shares are as the DFT code divides it among the atoms, and another division would give other shares.", "zero_of_the_shifts": "The blank only adds HfO₂ to HfO₂, which should shift nothing, yet its vacuum step lies 0.21 ± 0.05 V from that of the stack with no layer, for an unknown cause. So the zero of these shifts is unsure by about that much, and those from the blank were mostly more negative than the measured ones.", "threshold_shift_of_all_cells_V": {"mean": -0.795, "standard_error": 0.072, "cells": 125, "mean_from_the_stack_with_no_layer": -0.567}, "r2SCAN": {"vacuum_step_hafnia_less_silica_eV": -1.452, "slab_gap_eV": 3.634, "highest_filled_state_shares": {"O": 0.95, "Si": 0.0, "Hf": 0.04, "Po": 0.0}, "lowest_empty_state_shares": {"O": 0.46, "Si": 0.02, "Hf": 0.08, "Po": 0.45}, "threshold_shift_V": -0.39, "largest_force_left_eV_per_angstrom": 0.099, "dopants": {"Po": {"effective_coordination_number": 3.5, "oxygen_bond_angstrom": 2.063, "share_of_its_oxygens_on_Si": 0.33, "share_of_its_oxygens_on_Hf": 0.73}}, "Si_O_Si_bridges": 41, "oxygens_on_one_Si": 14, "O_O_bonds": 0}, "structure_from_the_learned_potentials": {"cell_angstrom": [10.5, 10.5, 28.0], "elements": "O Si O Si O O O Si Si Si Si O O O O O O O Si O O O O O O O O Si Si O O O Si Si Si Si O O O O O Si O Si Si O O Si O O O Si Si Si O O Si O O O O O O O O O O Si Si O O Si O O O Hf Hf O O O O Hf Hf O O Hf O O O Hf Hf O Hf O O O O O O Hf Hf Hf O Hf Hf O O O O O O O O O Hf Hf Hf O O O O Hf Hf O O O Hf O O Hf O Hf Hf O Hf O O O O Hf O O O O Po Po O O Po O O O O Po O O", "tags": "000111001000100001110011001000101100001100001110000111111100111110111110122111221122221221111121112222111211111111122221222222111121212122122222111111111111", "positions_angstrom": [[5.39, 8.342, 5.728], [2.246, 3.444, 5.811], [2.34, 6.485, 7.796], [3.83, 7.854, 11.002], [9.179, 5.191, 10.608], [0.25, 3.701, 15.01], [1.194, 2.421, 5.094], [0.856, 8.887, 6.31], [7.876, 4.438, 9.959], [4.861, 2.137, 6.426], [2.404, 6.354, 6.166], [0.125, 1.775, 7.419], [9.578, 9.476, 10.239], [1.341, 10.381, 5.872], [5.27, 7.155, 8.043], [6.27, 3.005, 6.438], [5.158, 4.375, 8.286], [3.362, 3.72, 10.1], [1.716, 1.414, 11.13], [6.662, 6.802, 13.487], [3.773, 2.955, 5.519], [7.704, 4.504, 8.322], [7.186, 0.389, 14.672], [3.458, 4.292, 12.811], [3.962, 6.274, 5.798], [1.108, 8.76, 7.907], [2.557, 7.866, 9.997], [6.443, 4.4, 7.291], [5.823, 9.786, 6.341], [7.312, 9.922, 5.752], [7.314, 0.352, 10.027], [1.628, 7.661, 5.572], [2.488, 7.071, 16.476], [6.914, 1.742, 10.718], [0.986, 2.712, 8.399], [5.941, 8.342, 8.899], [6.418, 5.698, 6.299], [5.719, 9.681, 7.97], [3.415, 8.583, 12.348], [8.753, 10.207, 12.657], [4.353, 1.982, 7.977], [0.433, 1.247, 5.916], [5.031, 0.62, 5.868], [8.786, 10.09, 6.305], [10.035, 9.755, 11.762], [5.107, 8.535, 10.265], [2.392, 7.049, 14.862], [1.553, 7.498, 8.809], [9.752, 8.802, 6.042], [9.444, 0.815, 5.453], [1.853, 4.984, 5.476], [2.555, 4.091, 11.49], [0.183, 5.236, 9.993], [6.132, 9.892, 15.397], [0.495, 0.55, 11.701], [3.097, 0.781, 11.647], [7.944, 0.924, 13.363], [5.545, 2.401, 10.198], [0.121, 3.906, 9.046], [8.699, 10.322, 7.92], [7.519, 8.308, 9.208], [6.633, 5.178, 10.692], [1.522, 2.871, 11.848], [0.254, 6.668, 9.273], [1.585, 1.705, 9.531], [2.088, 3.343, 7.41], [1.409, 5.221, 11.08], [8.287, 9.75, 9.351], [4.546, 3.123, 9.146], [8.047, 2.885, 10.426], [6.812, 1.482, 12.31], [5.295, 6.881, 6.441], [0.816, 6.941, 16.718], [7.771, 0.535, 22.902], [7.443, 9.285, 21.089], [4.209, 9.026, 18.685], [8.189, 6.91, 14.944], [6.088, 8.297, 18.863], [10.212, 0.54, 22.851], [4.914, 9.292, 20.892], [4.288, 6.325, 11.373], [0.64, 7.821, 14.128], [1.081, 4.035, 21.377], [2.52, 4.034, 22.904], [4.962, 7.54, 22.851], [8.917, 5.785, 22.477], [6.644, 3.481, 19.194], [7.771, 4.035, 22.906], [2.194, 2.285, 21.09], [8.311, 2.261, 18.993], [7.345, 9.516, 17.983], [9.871, 6.22, 13.78], [1.046, 0.648, 15.749], [1.08, 9.806, 17.101], [2.521, 0.534, 22.904], [8.883, 2.153, 13.809], [8.919, 0.25, 18.63], [9.766, 1.248, 16.04], [7.443, 2.286, 21.09], [3.666, 5.784, 22.479], [3.666, 9.284, 22.477], [6.331, 4.037, 21.379], [4.836, 9.836, 14.466], [3.299, 5.393, 19.143], [0.054, 9.498, 18.727], [2.193, 9.285, 21.089], [1.928, 2.271, 16.852], [3.834, 0.769, 18.617], [5.792, 10.462, 16.918], [4.024, 3.507, 18.675], [1.644, 4.145, 19.307], [3.364, 8.343, 17.001], [6.545, 0.675, 19.23], [9.518, 3.425, 17.942], [5.458, 2.104, 18.04], [1.08, 0.535, 21.378], [8.917, 2.286, 22.479], [10.212, 4.04, 22.848], [10.166, 2.292, 20.893], [0.815, 7.662, 19.286], [7.772, 7.535, 22.903], [1.081, 7.535, 21.376], [8.916, 9.285, 22.478], [2.521, 7.534, 22.902], [10.165, 9.294, 20.892], [10.165, 5.794, 20.892], [3.253, 10.242, 13.368], [4.732, 2.728, 16.146], [1.112, 0.683, 19.339], [2.387, 2.2, 18.818], [2.193, 5.784, 21.089], [8.919, 3.016, 16.051], [6.331, 7.535, 21.378], [7.372, 2.222, 17.13], [6.33, 0.535, 21.377], [3.098, 5.712, 17.182], [7.444, 5.784, 21.092], [10.212, 7.54, 22.848], [3.511, 7.376, 19.412], [3.666, 2.284, 22.479], [4.916, 2.291, 20.895], [4.961, 4.039, 22.85], [4.962, 0.537, 22.85], [4.915, 5.794, 20.894], [3.013, 3.344, 15.331], [5.653, 5.34, 12.516], [8.133, 4.482, 14.548], [2.633, 1.528, 14.488], [9.748, 4.157, 13.309], [8.983, 8.184, 18.181], [1.535, 9.76, 14.309], [0.283, 8.454, 12.289], [8.572, 5.945, 16.624], [9.955, 6.288, 18.137], [6.977, 8.565, 15.924], [9.501, 8.367, 15.016]]}, "structure_after_r2SCAN": {"cell_angstrom": [10.5, 10.5, 28.0], "elements": "O Si O Si O O O Si Si Si Si O O O O O O O Si O O O O O O O O Si Si O O O Si Si Si Si O O O O O Si O Si Si O O Si O O O Si Si Si O O Si O O O O O O O O O O Si Si O O Si O O O Hf Hf O O O O Hf Hf O O Hf O O O Hf Hf O Hf O O O O O O Hf Hf Hf O Hf Hf O O O O O O O O O Hf Hf Hf O O O O Hf Hf O O O Hf O O Hf O Hf Hf O Hf O O O O Hf O O O O Po Po O O Po O O O O Po O O", "tags": "000111001000100001110011001000101100001100001110000111111100111110111110122111221122221221111121112222111211111111122221222222111121212122122222111111111111", "positions_angstrom": [[5.39, 8.342, 5.728], [2.246, 3.444, 5.811], [2.34, 6.485, 7.796], [3.827, 7.829, 10.984], [9.166, 5.187, 10.595], [0.115, 3.693, 14.966], [1.194, 2.421, 5.094], [0.856, 8.887, 6.31], [7.864, 4.427, 9.958], [4.861, 2.137, 6.426], [2.404, 6.354, 6.166], [0.125, 1.775, 7.419], [9.592, 9.494, 10.202], [1.341, 10.381, 5.872], [5.27, 7.155, 8.043], [6.27, 3.005, 6.438], [5.158, 4.375, 8.286], [3.338, 3.706, 10.088], [1.701, 1.39, 11.113], [6.544, 6.774, 13.428], [3.773, 2.955, 5.519], [7.704, 4.504, 8.322], [7.118, 0.331, 14.615], [3.428, 4.251, 12.799], [3.962, 6.274, 5.798], [1.108, 8.76, 7.907], [2.556, 7.875, 9.983], [6.443, 4.4, 7.291], [5.823, 9.786, 6.341], [7.312, 9.922, 5.752], [7.299, 0.35, 9.999], [1.628, 7.661, 5.572], [2.381, 6.968, 16.339], [6.895, 1.732, 10.694], [0.986, 2.712, 8.399], [5.941, 8.342, 8.899], [6.418, 5.698, 6.299], [5.719, 9.681, 7.97], [3.38, 8.548, 12.323], [8.716, 10.174, 12.598], [4.353, 1.982, 7.977], [0.433, 1.247, 5.916], [5.031, 0.62, 5.868], [8.786, 10.09, 6.305], [10.017, 9.719, 11.736], [5.114, 8.517, 10.271], [2.301, 6.893, 14.726], [1.553, 7.498, 8.809], [9.752, 8.802, 6.042], [9.444, 0.815, 5.453], [1.853, 4.984, 5.476], [2.52, 4.065, 11.479], [0.17, 5.238, 9.989], [6.025, 9.862, 15.319], [0.528, 0.482, 11.734], [3.101, 0.776, 11.599], [7.882, 0.866, 13.31], [5.536, 2.418, 10.19], [0.121, 3.906, 9.046], [8.699, 10.322, 7.92], [7.519, 8.304, 9.206], [6.629, 5.141, 10.716], [1.486, 2.842, 11.825], [0.252, 6.667, 9.27], [1.557, 1.682, 9.522], [2.088, 3.343, 7.41], [1.379, 5.203, 11.092], [8.281, 9.747, 9.34], [4.532, 3.126, 9.137], [8.043, 2.872, 10.435], [6.752, 1.446, 12.275], [5.295, 6.881, 6.441], [0.696, 6.919, 16.575], [7.592, 0.473, 22.786], [7.264, 9.223, 20.973], [4.045, 8.949, 18.564], [8.051, 6.929, 14.871], [5.921, 8.229, 18.761], [10.033, 0.478, 22.735], [4.736, 9.229, 20.777], [4.264, 6.292, 11.334], [0.532, 7.749, 14.098], [0.902, 3.973, 21.262], [2.341, 3.972, 22.788], [4.783, 7.478, 22.735], [8.738, 5.723, 22.362], [6.486, 3.421, 19.075], [7.592, 3.973, 22.79], [2.015, 2.223, 20.974], [8.154, 2.189, 18.904], [7.189, 9.462, 17.913], [9.728, 6.18, 13.722], [0.959, 0.573, 15.68], [1.024, 9.748, 17.047], [2.342, 0.472, 22.788], [8.821, 2.094, 13.743], [8.773, 0.191, 18.513], [9.669, 1.142, 15.954], [7.264, 2.224, 20.975], [3.487, 5.722, 22.363], [3.488, 9.222, 22.362], [6.152, 3.974, 21.263], [4.743, 9.832, 14.382], [3.125, 5.328, 19.042], [-0.097, 9.449, 18.617], [2.014, 9.223, 20.973], [1.788, 2.227, 16.771], [3.675, 0.711, 18.507], [5.651, 10.408, 16.831], [3.859, 3.449, 18.572], [1.469, 4.088, 19.19], [3.283, 8.224, 16.85], [6.395, 0.622, 19.127], [9.352, 3.346, 17.831], [5.3, 2.06, 17.943], [0.901, 0.473, 21.262], [8.738, 2.224, 22.363], [10.033, 3.978, 22.732], [9.987, 2.23, 20.778], [0.649, 7.596, 19.161], [7.593, 7.473, 22.787], [0.902, 7.473, 21.26], [8.738, 9.223, 22.362], [2.342, 7.472, 22.786], [9.986, 9.232, 20.776], [9.986, 5.732, 20.776], [3.155, 10.21, 13.308], [4.591, 2.694, 16.047], [0.941, 0.63, 19.234], [2.231, 2.137, 18.74], [2.014, 5.722, 20.973], [8.773, 2.885, 15.951], [6.152, 7.473, 21.262], [7.226, 2.128, 17.025], [6.151, 0.472, 21.261], [2.922, 5.596, 17.066], [7.265, 5.722, 20.976], [10.033, 7.478, 22.733], [3.327, 7.315, 19.289], [3.487, 2.222, 22.364], [4.737, 2.229, 20.779], [4.782, 3.977, 22.735], [4.783, 0.475, 22.734], [4.736, 5.732, 20.778], [2.868, 3.289, 15.281], [5.582, 5.292, 12.477], [7.964, 4.397, 14.451], [2.506, 1.492, 14.413], [9.614, 4.134, 13.293], [8.826, 8.127, 18.088], [1.468, 9.656, 14.282], [0.208, 8.383, 12.254], [8.417, 5.942, 16.529], [9.827, 6.268, 17.99], [6.846, 8.524, 15.842], [9.388, 8.361, 14.951]]}, "run_times": ["melt and quench of 2 cells with the learned potential PET-MAD, 64 runs (156 atoms): 1,996 to 5,693 s each on 4 vCPUs (AMD EPYC, Intel Xeon).", "r²SCAN relaxation, 128 runs (156 atoms): 351 to 2,498 s each on 16 vCPUs (AMD EPYC, Intel Xeon).", "HSE06 single point, 4 runs (156 atoms): 860 to 1,402 s each on 16 vCPUs (AMD EPYC, Intel Xeon)."]}